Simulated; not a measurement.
{"formula": "YMg", "space_group": "Pm-3m", "property": "relaxed structure and ground state", "method": {"name": "MS2", "program": "VASP 6.6.1", "in_general": "The crystal is relaxed with density functional theory in VASP, a plane-wave PAW code, using MS2, a meta-GGA functional, with spin. DFT starts from a learned potential's guess (PET-MAD or PET-OMat) where that lies near the starting structure, and from the starting structure too where the guess goes far. A few collinear magnetic orders are tried wherever a moment survives, and the relaxation keeps the starting symmetry unless such an order lowers it. All this is at 0 K, for perfectly ordered crystals, without zero-point energy, spin–orbit coupling, a Hubbard U or long-range dispersion forces. VASP gives the energies, forces and stresses, and our own optimiser moves the atoms and the cell, with the stress corrected for the finite cutoff. In our tests, runs on one structure settled in states up to 0.17 eV per atom apart, and volumes were up to 8% too small."}, "values": {"volume_Å3_per_atom": 27.15, "density_g_per_cm3": 3.46, "formation_energy_eV_per_atom": -0.127, "band_gap_eV": 0.0, "magnetic_order": "none"}, "structure": {"cell": {"a": 3.787}, "sites": [["Y", "1a", 0, 0, 0], ["Mg", "1b", 0.5, 0.5, 0.5]], "relaxed_in": "MS2", "starting_structure": "a measured one from the Crystallography Open Database", "before_relaxation": {"space_group": "Pm-3m", "cell": {"a": 3.797}, "sites": [["Y", "1a", 0, 0, 0], ["Mg", "1b", 0.5, 0.5, 0.5]]}}, "measured": ["Measured at an unlisted temperature: a = 3.797 Å (Zanicchi et al., Journal of the Less-Common Metals 142, L31, 1988; COD 1539461). The relaxed volume is 0.8% smaller."], "notes_on_the_results": {"notes": ["Relaxed YMg: space group Pm-3m, 2 atoms in the primitive cell, 27.15 Å³ per atom, 3.46 g/cm³", "Neighbours: Y has 8 Mg at 3.28 Å and 6 Y at 3.79 Å. Mg has 8 Y at 3.28 Å [cube]. The shortest Mg–Mg distance is 3.79 Å.", "Formation energy: −0.127 eV per atom, from hcp Y (space group P6_3/mmc, ferromagnetic in MS2, unlike the real metal) and hcp Mg (space group P6_3/mmc).", "Magnetism: no moments. No lower state came from starting with parallel spins.", "Band gap (MS2): none, so it is a metal. The density of states at the Fermi level, averaged over about 0.1 eV, is 1.24 per eV per atom."]}, "run_times": {"this_calculation": ["VASP, MS2 single point, 3 runs (2 atoms, light settings): from 18 s (686 k-points) to 40 s (686 k-points, spin-polarised) on 4 vCPUs, summing to 81 s.", "The learned potential PET-OMat, finite-difference Hessian to precondition DFT's relaxation, 2 runs (2 atoms): 4 to 9 s each on 4 vCPUs (AMD EPYC).", "VASP, MS2 relaxation, 2 runs (2 atoms): 56 s (864 k-points, 2 steps) and 80 s (2,048 k-points, 3 steps) on 4 vCPUs (AMD EPYC).", "VASP, MS2 single point with band energies (2 atoms, 864 k-points, bands at 85 k-points): 54 s on 4 vCPUs (AMD EPYC).", "Together these used 19 vCPU-minutes."]}}